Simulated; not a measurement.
{"formula": "C21H16N2", "space_group": "P-1", "property": "orbital make-up of the electronic states", "method": {"name": "r²SCAN+rVV10, with Löwdin's projections of the states", "program": "our DFT code", "known_error": "In our tests on 61 crystals, our DFT code and VASP agreed within 0.05 eV on a centre and 1 point on a share nine times in ten, but another choice of orbitals often changes a share by 10 to 60% of itself, and typically moves a centre by 0.1 eV, or by 0.3 for an early metal's d and 0.7 for a metal's p."}, "notes": ["Our DFT code projects the states on free atoms' orbitals, made orthogonal by Löwdin's method, and our own script averages over energy, so counts and shares are approximate.", "A shell's centre is the mean energy of the middle 80% of its filled states, over all its element's atoms, and its marks are the means around their 10% and 90% points. Its count includes its share of the bonds, so a formally empty shell has one too.", "Energies are from the valence-band top, and states are counted down to −12 eV. A shell may have gaps between its marks, so its centre is a mean and needn't be a level. Weight in a distant band can pull a mark far out, and the centre too.", "The shares of the highest filled and the lowest empty state are means over any states that are degenerate with them. Those within 0.3 eV can differ, since a flatter band nearby can outweigh that state.", "The rest of the states lies in shells that aren't named, such as most elements' outer s, or in no orbital, as between the atoms.", "The remaining notes are on the crystal's structure and ground state.", "In a crystal of molecules, the gap in r²SCAN+rVV10 was typically 35 to 45% narrower than by G₀W₀ in our tests."], "caution": "Some of these results are doubtful; see the notes after them.", "values": {"filled_shells": {"C 2p": {"electrons_per_atom": 2.8, "centre_eV": -5.1, "lower_mark_eV": -9.8, "upper_mark_eV": -1.4}, "H 1s": {"electrons_per_atom": 0.7, "centre_eV": -6.15, "lower_mark_eV": -10.2, "upper_mark_eV": -3.3}, "N 2p": {"electrons_per_atom": 3.7, "centre_eV": -4.61, "lower_mark_eV": -8.8, "upper_mark_eV": -1.4}}, "shares_within_0.3_eV_of_the_valence_band_top_percent": {"C 2p": 57, "N 2p": 35, "H 1s": 3, "the rest": 4}, "shares_within_0.3_eV_of_the_conduction_band_bottom_percent": {"C 2p": 87, "N 2p": 3, "H 1s": 1, "the rest": 8}, "shares_of_the_highest_filled_state_percent": {"C 2p": 56, "N 2p": 36, "H 1s": 3, "the rest": 5}, "shares_of_the_lowest_empty_state_percent": {"C 2p": 90, "H 1s": 1, "N 2p": 1, "the rest": 9}}, "structure": {"cell": {"a": 7.88, "b": 9.58, "c": 10.107, "alpha": 95.75, "beta": 105.06, "gamma": 91.81}, "sites": [["C", "2i", 0.0007, 0.1784, 0.1284], ["C", "2i", 0.0466, 0.6804, 0.1983], ["C", "2i", 0.0672, 0.729, 0.0779], ["C", "2i", 0.0664, 0.2028, 0.2819], ["C", "2i", 0.0877, 0.3368, 0.3541], ["C", "2i", 0.1095, 0.0866, 0.3539], ["C", "2i", 0.1544, 0.3542, 0.4966], ["C", "2i", 0.1756, 0.104, 0.4964], ["C", "2i", 0.1827, 0.7107, 0.3183], ["C", "2i", 0.1992, 0.2379, 0.568], ["C", "2i", 0.2078, 0.8421, 0.9333], ["C", "2i", 0.221, 0.8065, 0.0791], ["C", "2i", 0.2595, 0.9893, 0.9323], ["C", "2i", 0.3113, 0.746, 0.8575], ["C", "2i", 0.3322, 0.6076, 0.8871], ["C", "2i", 0.3372, 0.7857, 0.3187], ["C", "2i", 0.3576, 0.8337, 0.1976], ["C", "2i", 0.3861, 0.7943, 0.7585], ["C", "2i", 0.4284, 0.5198, 0.8201], ["C", "2i", 0.4843, 0.7071, 0.6929], ["C", "2i", 0.506, 0.5695, 0.7236], ["H", "2i", 0.0518, 0.0796, 0.0939], ["H", "2i", 0.0736, 0.3777, 0.8014], ["H", "2i", 0.0559, 0.4268, 0.2973], ["H", "2i", 0.0932, 0.9822, 0.2981], ["H", "2i", 0.1768, 0.2999, 0.0588], ["H", "2i", 0.1731, 0.4588, 0.5524], ["H", "2i", 0.167, 0.6766, 0.4139], ["H", "2i", 0.2083, 0.0125, 0.5509], ["H", "2i", 0.2522, 0.251, 0.679], ["H", "2i", 0.2758, 0.5691, 0.9645], ["H", "2i", 0.3709, 0.9017, 0.7346], ["H", "2i", 0.4414, 0.8083, 0.413], ["H", "2i", 0.445, 0.4127, 0.8449], ["H", "2i", 0.4168, 0.4987, 0.3267], ["H", "2i", 0.4773, 0.8911, 0.1957], ["H", "2i", 0.4531, 0.2527, 0.3803], ["N", "2i", 0.0466, 0.291, 0.0539], ["N", "2i", 0.2954, 0.107, 0.931]], "relaxed_in": "r²SCAN+rVV10", "starting_structure": "a measured one from the Crystallography Open Database"}, "ground_state": {"method": "r²SCAN+rVV10", "program": "our DFT code", "energy_above_hull_meV_per_atom": 196, "magnetic_order": "none"}, "notes_on_the_results": {"notes": ["What a shell has below the lowest energy that is counted, as in the 2s bands of N, O and F, is left out, so its count can be short. That limit may run through a band here, so the marks and centres of H 1s may depend on it.", "The remaining notes are on the crystal's structure and ground state.", "Its volume ends 5% smaller than in the measured structure from which it began. The calculation leaves out thermal and zero-point expansion."]}, "run_times": {"this_property": ["Our DFT code, r²SCAN+rVV10 single point with density of states (78 atoms, 36 k-points, 288-point k-mesh for the density of states): 2.9 min on 16 vCPUs (AMD EPYC)."]}}